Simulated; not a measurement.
{"material": "amorphous SiO₂/largely crystalline HfO₂ with an oxide layer of 75% Lu and 25% Ho", "family": "dipole layers between amorphous silica and largely crystalline hafnia", "design": {"dopant": "Ho", "codopant": "Lu", "share": 75}, "added_cations_1e14_per_cm2": {"Ho": 1.81, "Lu": 5.44}, "method": "Learned potentials made this structure. NEP89 quenched the two films, and PET-MAD relaxed them, and then, with every mass set to 25 u, melted the middle of the stack at 5000 K, held it at 3200 K for 4.5 ps, cooled it to 1400 K in 9 ps and then to 100 K, and relaxed it. r²SCAN in our DFT code at 500 eV (PAW, Γ point, dipole correction) then relaxed it for up to 12 steps, towards 0.12 eV/Å. Atoms tagged 0 stayed where the potentials put them, and those tagged 2 moved as one body. The undoped stacks' and crystalline oxides' values were calculated beforehand in our DFT code, with the same PAW files. A threshold shift is the vacuum step of a blank, which is the same stack with a layer of HfO₂, less this stack's. The learned potential is poor for open 4f shells, so it melted Y in place of Ho, and only the DFT relaxation tells the two apart. There Ho is trivalent, with its 4f electrons held in the core, so their levels are left out of the gap.", "check_against_measurements": "This method missed its check: for six elements, differences between mean shifts were 0.32 V off, where 0.25 was allowed and predicting no change gives 0.44. That supports a large change's direction, and not its size. The other quantities are unchecked. No measured shift was compared for Ho. No measured shift was compared for Lu.", "limits": "There is no silicon channel, gate metal or fixed charge, and the layer was put at the interface by hand. The potentials have no explicit long-range electrostatics. PET-MAD's energies favour large dipoles more than r²SCAN's do, so it probably exaggerates differences between layers. The slab's free faces can set its gap. The melt's height is fixed by an assumed volume for each oxide, which the added thickness mostly repeats.", "note": "This is one small glass. Its step scatters from glass to glass by 0.6 to 1.2 V, depending on the layer, so only the mean of many is a prediction. A state's shares are as our DFT code divides it among the atoms, and another division would give other shares.", "caution": "Some of these results are doubtful; see the notes after them.", "zero_of_the_shifts": "The blank only adds HfO₂ to HfO₂, which should shift nothing, yet its vacuum step lies 0.26 ± 0.05 V from that of the stack with no layer, for an unknown cause. So the zero of these shifts is unsure by about that much, and those from the blank were mostly more negative than the measured ones. This layer's mean shift is negative from the blank and positive from the stack with no layer, so the calculation doesn't show which way it moves a threshold.", "threshold_shift_of_all_cells_V": {"mean": -0.136, "standard_error": 0.077, "cells": 128, "mean_from_the_stack_with_no_layer": 0.129}, "r2SCAN": {"vacuum_step_hafnia_less_silica_eV": 0.087, "slab_gap_eV": 4.005, "highest_filled_state_shares": {"O": 0.87, "Si": 0.0, "Hf": 0.02, "Lu": 0.11, "Ho": 0.0}, "lowest_empty_state_shares": {"O": 0.65, "Si": 0.33, "Hf": 0.01, "Lu": 0.0, "Ho": 0.01}, "threshold_shift_V": -0.971, "largest_force_left_eV_per_angstrom": 0.061, "dopants": {"Ho": {"effective_coordination_number": 4.57, "oxygen_bond_angstrom": 2.192, "share_of_its_oxygens_on_Si": 0.6, "share_of_its_oxygens_on_Hf": 0.7}, "Lu": {"effective_coordination_number": 5.41, "oxygen_bond_angstrom": 2.192, "share_of_its_oxygens_on_Si": 0.04, "share_of_its_oxygens_on_Hf": 0.92}}, "Si_O_Si_bridges": 43, "oxygens_on_one_Si": 9, "O_O_bonds": 0}, "structure_from_the_learned_potentials": {"cell_angstrom": [10.5, 10.5, 29.0], "elements": "O Si O O O O Si O O O Si O O Si O O Si Si Si O O Si O O O Si Si O Si O O O Si O O Si Si O O Si O Si O Si O O O O Si Si O O Si O O Si O O Si O O O O O O O Si O O O Si O O O Hf O O O O O Hf O O Hf O O Hf O O O Hf O O O Hf O O O Hf O Hf O O O O O O O O O O O Hf O O Hf Hf Hf O O Hf O O Hf Hf Hf Hf Hf Hf Hf O O O Hf Hf Hf O O O O O O Hf O O O O Lu O Lu Lu O Ho Ho O O O O Lu O Lu O Lu O", "tags": "01001000101100110111010010110011010010011000100000010010000101110110111111221222111211221221211221211122211212222211212222212122211111112111121211111111111111111111", "positions_angstrom": [[7.891, 5.193, 6.296], [9.174, 1.454, 10.652], [6.822, 0.282, 8.025], [1.609, 0.13, 7.976], [2.123, 1.352, 10.113], [0.536, 1.276, 5.854], [8.693, 3.921, 6.96], [8.406, 7.182, 7.997], [2.294, 8.362, 14.302], [0.491, 7.145, 7.889], [8.828, 4.786, 10.04], [7.838, 1.701, 9.785], [2.058, 3.404, 5.346], [9.74, 7.282, 8.936], [9.715, 6.156, 10.079], [4.163, 1.127, 11.793], [4.563, 2.6, 8.234], [2.206, 8.186, 12.723], [6.069, 4.188, 13.679], [7.304, 5.015, 10.503], [5.439, 8.671, 7.729], [9.889, 8.998, 11.338], [3.94, 5.146, 5.207], [1.858, 6.798, 5.616], [2.206, 5.15, 9.487], [4.308, 0.776, 5.906], [5.908, 5.624, 11.069], [2.385, 6.682, 12.205], [6.03, 9.64, 8.879], [7.02, 7.79, 5.823], [6.022, 9.719, 12.117], [2.563, 5.492, 16.076], [7.302, 1.797, 8.292], [9.988, 8.626, 9.756], [4.41, 7.724, 5.461], [0.564, 7.515, 6.293], [6.966, 8.516, 11.437], [9.622, 7.086, 5.665], [4.414, 2.258, 5.157], [3.222, 2.182, 10.975], [0.682, 8.643, 12.191], [1.221, 1.483, 8.778], [6.127, 2.892, 8.332], [3.434, 6.524, 5.943], [5.862, 2.564, 13.798], [3.928, 3.719, 7.28], [5.436, 10.142, 5.548], [4.317, 1.161, 7.497], [8.194, 6.815, 6.417], [3.628, 3.622, 5.691], [8.135, 2.38, 7.008], [2.603, 3.27, 11.926], [0.884, 2.815, 6.275], [3.536, 6.479, 7.553], [10.244, 1.707, 9.419], [1.424, 10.497, 6.354], [8.848, 4.271, 8.521], [2.868, 0.084, 5.618], [5.616, 8.594, 6.112], [8.553, 2.009, 12.063], [0.703, 9.109, 6.036], [6.144, 7.141, 11.571], [5.337, 4.764, 12.304], [4.791, 10.054, 9.836], [10.112, 3.799, 6.187], [4.073, 2.847, 9.73], [3.541, 5.624, 8.901], [1.507, 2.741, 7.791], [7.084, 8.902, 9.858], [8.488, 8.383, 11.963], [4.509, 10.091, 11.451], [4.875, 5.69, 9.765], [4.714, 9.005, 18.101], [7.616, 4.681, 13.493], [10.101, 0.686, 22.314], [8.354, 10.07, 22.027], [10.114, 1.0, 20.239], [6.602, 9.748, 23.838], [8.352, 7.347, 21.835], [8.349, 2.097, 21.827], [9.2, 3.607, 13.136], [10.208, 3.456, 19.605], [8.178, 3.65, 18.014], [4.85, 8.601, 23.416], [10.057, 6.129, 20.159], [8.412, 1.012, 18.33], [1.35, 8.602, 23.419], [1.35, 4.824, 22.029], [1.63, 8.786, 17.896], [4.85, 10.071, 22.024], [8.35, 3.348, 23.413], [1.198, 6.107, 18.17], [8.351, 4.822, 22.027], [5.045, 6.282, 18.197], [8.35, 7.611, 19.664], [3.102, 2.055, 23.783], [3.105, 7.307, 23.792], [7.641, 9.414, 14.568], [6.601, 5.936, 22.318], [4.667, 1.087, 18.087], [5.155, 2.716, 15.965], [3.052, 8.767, 20.036], [4.848, 4.823, 22.028], [6.597, 7.308, 23.786], [6.6, 2.056, 23.781], [3.112, 6.237, 20.087], [3.152, 0.969, 20.217], [4.847, 7.348, 21.832], [6.64, 8.721, 19.852], [4.848, 2.097, 21.827], [10.097, 2.054, 23.786], [1.35, 10.072, 22.026], [3.1, 0.686, 22.312], [1.347, 7.35, 21.837], [9.859, 0.066, 16.284], [8.289, 2.354, 19.766], [8.352, 8.6, 23.418], [9.978, 4.968, 18.295], [3.099, 9.748, 23.839], [1.347, 2.099, 21.829], [4.849, 3.348, 23.413], [10.102, 9.747, 23.842], [10.098, 7.305, 23.795], [1.365, 7.487, 19.694], [10.1, 5.938, 22.321], [1.355, 2.235, 19.771], [1.349, 3.35, 23.415], [6.602, 0.685, 22.311], [3.099, 5.938, 22.32], [8.92, 8.885, 15.901], [10.129, 8.621, 19.815], [6.531, 3.541, 19.979], [6.535, 1.03, 20.118], [6.614, 4.994, 18.563], [4.86, 7.658, 19.693], [4.804, 2.36, 19.634], [6.6, 4.496, 23.841], [6.648, 6.207, 20.203], [1.466, 0.976, 18.245], [9.737, 3.966, 11.086], [0.482, 4.343, 13.572], [10.1, 4.495, 23.843], [3.111, 10.154, 18.569], [3.098, 4.496, 23.843], [6.768, 1.413, 16.069], [9.667, 0.071, 11.294], [3.272, 2.52, 15.646], [10.203, 10.213, 18.429], [3.348, 9.114, 11.934], [1.672, 3.824, 15.304], [3.264, 5.118, 18.098], [0.11, 3.702, 16.774], [7.307, 0.878, 13.843], [1.399, 4.976, 11.558], [5.122, 3.684, 17.826], [8.305, 6.176, 18.162], [2.969, 3.418, 19.405], [5.545, 4.564, 15.168], [8.95, 2.118, 16.557], [10.16, 7.408, 15.713], [1.664, 7.451, 16.061], [8.285, 8.863, 17.825], [6.525, 10.266, 18.295], [8.968, 2.238, 14.506]]}, "structure_after_r2SCAN": {"cell_angstrom": [10.5, 10.5, 29.0], "elements": "O Si O O O O Si O O O Si O O Si O O Si Si Si O O Si O O O Si Si O Si O O O Si O O Si Si O O Si O Si O Si O O O O Si Si O O Si O O Si O O Si O O O O O O O Si O O O Si O O O Hf O O O O O Hf O O Hf O O Hf O O O Hf O O O Hf O O O Hf O Hf O O O O O O O O O O O Hf O O Hf Hf Hf O O Hf O O Hf Hf Hf Hf Hf Hf Hf O O O Hf Hf Hf O O O O O O Hf O O O O Lu O Lu Lu O Ho Ho O O O O Lu O Lu O Lu O", "tags": "01001000101100110111010010110011010010011000100000010010000101110110111111221222111211221221211221211122211212222211212222212122211111112111121211111111111111111111", "positions_angstrom": [[7.891, 5.193, 6.296], [9.198, 1.483, 10.647], [6.822, 0.282, 8.025], [1.609, 0.13, 7.976], [2.108, 1.369, 10.119], [0.536, 1.276, 5.854], [8.693, 3.921, 6.96], [8.406, 7.182, 7.997], [2.338, 8.483, 14.211], [0.491, 7.145, 7.889], [8.817, 4.793, 10.033], [7.848, 1.7, 9.783], [2.058, 3.404, 5.346], [9.74, 7.282, 8.936], [9.709, 6.164, 10.086], [4.131, 1.137, 11.798], [4.563, 2.6, 8.234], [2.244, 8.19, 12.654], [6.059, 4.25, 13.703], [7.293, 5.026, 10.489], [5.439, 8.671, 7.729], [9.921, 9.044, 11.301], [3.94, 5.146, 5.207], [1.858, 6.798, 5.616], [2.208, 5.192, 9.498], [4.308, 0.776, 5.906], [5.921, 5.661, 11.098], [2.438, 6.665, 12.204], [6.03, 9.64, 8.879], [7.02, 7.79, 5.823], [6.017, 9.756, 12.104], [2.638, 5.712, 16.006], [7.302, 1.797, 8.292], [9.954, 8.652, 9.718], [4.41, 7.724, 5.461], [0.564, 7.515, 6.293], [6.98, 8.562, 11.455], [9.622, 7.086, 5.665], [4.414, 2.258, 5.157], [3.209, 2.202, 10.975], [0.718, 8.596, 12.096], [1.221, 1.483, 8.778], [6.127, 2.892, 8.332], [3.434, 6.524, 5.943], [5.835, 2.633, 13.835], [3.928, 3.719, 7.28], [5.436, 10.142, 5.548], [4.317, 1.161, 7.497], [8.194, 6.815, 6.417], [3.628, 3.622, 5.691], [8.135, 2.38, 7.008], [2.598, 3.319, 11.898], [0.884, 2.815, 6.275], [3.536, 6.479, 7.553], [10.232, 1.73, 9.37], [1.424, 10.497, 6.354], [8.848, 4.271, 8.521], [2.868, 0.084, 5.618], [5.616, 8.594, 6.112], [8.568, 2.006, 12.068], [0.703, 9.109, 6.036], [6.207, 7.161, 11.617], [5.318, 4.802, 12.314], [4.804, 10.113, 9.815], [10.112, 3.799, 6.187], [4.071, 2.842, 9.727], [3.545, 5.688, 8.938], [1.507, 2.741, 7.791], [7.07, 8.894, 9.859], [8.515, 8.478, 11.947], [4.517, 10.118, 11.428], [4.883, 5.769, 9.791], [4.805, 9.337, 18.014], [7.605, 4.729, 13.438], [10.197, 1.017, 22.229], [8.45, 10.401, 21.942], [10.226, 1.31, 20.159], [6.698, 10.079, 23.754], [8.448, 7.677, 21.75], [8.445, 2.427, 21.743], [9.193, 3.668, 13.092], [10.303, 3.764, 19.51], [8.257, 3.935, 17.934], [4.946, 8.931, 23.331], [10.153, 6.426, 20.063], [8.538, 1.296, 18.283], [1.446, 8.933, 23.335], [1.446, 5.154, 21.945], [1.713, 9.081, 17.824], [4.946, 10.402, 21.94], [8.446, 3.678, 23.329], [1.292, 6.404, 18.083], [8.447, 5.152, 21.942], [5.143, 6.602, 18.117], [8.432, 7.918, 19.59], [3.198, 2.386, 23.698], [3.201, 7.637, 23.707], [7.693, 9.543, 14.544], [6.697, 6.266, 22.234], [4.738, 1.448, 17.945], [5.164, 2.819, 16.053], [3.141, 9.093, 19.955], [4.944, 5.154, 21.943], [6.693, 7.638, 23.702], [6.696, 2.386, 23.696], [3.204, 6.556, 19.998], [3.263, 1.281, 20.122], [4.943, 7.678, 21.747], [6.732, 9.041, 19.761], [4.944, 2.427, 21.742], [10.193, 2.385, 23.701], [1.446, 10.402, 21.942], [3.196, 1.017, 22.228], [1.443, 7.68, 21.752], [9.941, 0.29, 16.204], [8.38, 2.668, 19.692], [8.448, 8.93, 23.333], [10.065, 5.275, 18.212], [3.195, 10.079, 23.755], [1.443, 2.43, 21.745], [4.945, 3.678, 23.328], [10.198, 10.077, 23.758], [10.194, 7.635, 23.711], [1.46, 7.789, 19.622], [10.196, 6.268, 22.236], [1.445, 2.545, 19.693], [1.445, 3.68, 23.331], [6.698, 1.015, 22.227], [3.195, 6.268, 22.235], [9.009, 9.094, 15.863], [10.223, 8.917, 19.756], [6.629, 3.871, 19.921], [6.606, 1.356, 20.002], [6.704, 5.304, 18.489], [4.962, 7.99, 19.609], [4.903, 2.679, 19.57], [6.696, 4.826, 23.756], [6.745, 6.528, 20.116], [1.557, 1.284, 18.162], [9.741, 3.94, 11.037], [0.468, 4.422, 13.505], [10.196, 4.826, 23.758], [3.197, 10.465, 18.485], [3.194, 4.826, 23.758], [6.822, 1.512, 16.104], [9.808, 0.128, 11.26], [3.298, 2.691, 15.654], [10.318, 10.49, 18.368], [3.368, 9.092, 11.821], [1.749, 4.037, 15.241], [3.37, 5.414, 18.045], [0.181, 3.958, 16.694], [7.305, 1.0, 13.906], [1.39, 5.005, 11.551], [5.193, 3.982, 17.796], [8.397, 6.47, 18.082], [3.05, 3.733, 19.346], [5.587, 4.67, 15.188], [9.066, 2.369, 16.518], [10.24, 7.605, 15.678], [1.742, 7.675, 16.044], [8.378, 9.141, 17.766], [6.628, 10.595, 18.164], [8.936, 2.356, 14.48]]}, "notes_on_the_results": {"known_limit": "Where our DFT code holds a lanthanide's 4f shell in the core, it uses pslibrary's PAW files with an added f projector. That projector was set by agreement with VASP, so a repeat in VASP isn't wholly independent. "}, "run_times": ["melt and quench of 2 cells with the learned potential PET-MAD, 64 runs (164 atoms): 2,231 to 6,120 s each on 4 vCPUs (AMD EPYC, Intel Xeon).", "r²SCAN relaxation in our DFT code, 128 runs (164 atoms): 119 to 1,340 s each on 16 vCPUs (AMD EPYC, Intel Xeon).", "HSE06 single point in our DFT code, 4 runs (164 atoms): 562 to 1,025 s each on 16 vCPUs (AMD EPYC, Intel Xeon)."]}